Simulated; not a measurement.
{"formula": "FeIn(AsO4)2", "space_group": "I-4m2", "property": "effective masses", "method": {"name": "r²SCAN+U without spin–orbit coupling or phonons, as the bare bands' conductivity masses, averaged over each edge's carriers at 300 K", "program": "The DFT code and BoltzTraP2 26.3.1"}, "notes": ["A carrier's mass is the harmonic mean over directions.", "The distance to the next band is the least at one k-point, among the states within 0.1 eV of the edge.", "The masses are averaged over magnetic domains.", "Spin–orbit coupling on its heavy atoms can change the masses markedly.", "The moments are held in their order, which a real crystal may have lost at 300 K. Another order, even of nearly the same energy, can halve or double a heavy mass.", "These masses can depend strongly on the U, and with the same U two codes differed by a quarter in one of our tests. Real carriers in such a crystal may hop as small polarons, which are left out.", "The remaining notes are on the crystal's structure and ground state.", "In our tests on oxides, the gap in r²SCAN with a U missed measured ones by 0.5 eV on average, and was about as often too wide as too narrow.", "r²SCAN+U can choose the wrong magnetic order, or give one to a crystal that really has none."], "caution": "Some of these results are doubtful; see the notes after them.", "structure": {"cell": {"a": 6.682, "c": 6.151}, "sites": [["Fe", "2a", 0, 0, 0], ["In", "2c", 0, 0.5, 0.25], ["As", "2b", 0, 0, 0.5], ["As", "2d", 0, 0.5, 0.75], ["O", "8i", 0.1832, 0, 0.6878], ["O", "8i", 0.3087, 0, 0.0694]], "relaxed_in": "r²SCAN+U (U = 2.5 eV on Fe)", "starting_structure": "a calculated one from the Alexandria database"}, "values": {"electron_mass_mₑ": 15, "electron_masses_by_direction_mₑ": {"in the ab plane": 23, "along c": 8.8}, "electron_density_of_states_mass_mₑ": 12, "effective_density_of_conduction_states_at_300_K_per_cm3": 1e+21, "distance_to_the_next_conduction_band_of_its_spin_eV": 0.0, "hole_mass_mₑ": 3.6, "hole_masses_by_direction_mₑ": {"in the ab plane": 2.9, "along c": 7.8}, "hole_density_of_states_mass_mₑ": 4.7, "effective_density_of_valence_states_at_300_K_per_cm3": 2.5e+20, "distance_to_the_next_valence_band_of_its_spin_eV": 0.04}, "ground_state": {"method": "r²SCAN+U", "program": "dft", "energy_above_hull_meV_per_atom": 75, "magnetic_order": "antiferromagnetic"}, "notes_on_the_results": {"notes": ["The magnetic cell is twice as large as the crystal's primitive cell. That folds the bands, so the next band can be the same one, brought from another wavevector."], "on_the_method": {"known_error": "We have no test on magnets or on bands as narrow as its electrons' and holes', whose masses depend strongly on the functional and the U, and whose real carriers often hop as small polarons."}}, "run_times": {"this_property": ["r²SCAN+U single point with band energies, 6 runs (24 atoms, 128 k-points, spin-polarised): from 19 s (bands at 2 k-points) to 2.2 min (bands at 320 k-points) on 16 vCPUs (AMD EPYC), summing to 8.0 min.", "BoltzTraP2, band interpolation and Boltzmann transport (24 atoms, 28 bands, 310 irreducible k-points): 10 s on 4 vCPUs (AMD EPYC).", "Together these used 2.1 vCPU-hours."]}}